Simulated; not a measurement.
{"step": "Mo(NH3)P(PF3)* → Mo(NH3)(PF3)* + P*", "face": "β-Mo₂N(001)", "about": "Part of a network of reactions for the thermal atomic layer deposition of Mo2N on itself. The slab was cut from the crystal at rev-vdW-DF2's lattice (a = 4.244, c = 7.987 Å), and is 10.3 Å thick, with its lowest 67% of atoms held and Mo and N outermost. In rev-vdW-DF2 it had the lowest surface energy of 12 endings with the film's own formula, of 8 low-index faces that aren't polar, each in its smallest cell. In rev-vdW-DF2's tests of this slab with Cl, CO and an adatom, a finer k-mesh than the energies' moved an energy of adsorption by up to 0.03 eV (1.3%), a wider cell (where the site was the same) by 0.01 eV (0.4%), and more held layers by 0.01 eV (0.6%), where the percentages are of those energies' mean size. In rev-vdW-DF2 3.5% of the bulk crystal's phonon modes are imaginary, down to 125i cm⁻¹, so it may distort, though this slab didn't. By that functional's static energies this ending would take up more N wherever the film is stable, so a lone fragment here binds to a face that would probably be partly covered. Vibrations are taken on a rigid slab, so by the reduced mass the stretch of a bond to one of its N, other than H's, can be a quarter or more too low. The film is taken to be this form of the crystal, though it may grow in another, or be amorphous.", "method": "Plane-wave PAW DFT in our DFT code. rev-vdW-DF2 made the structures and vibrations, from starts that learned potentials proposed, and r²SCAN+rVV10, optB88-vdW and RPBE are single points on those structures. optB88-vdW is close kin to rev-vdW-DF2, so their agreement shows little, and RPBE has no dispersion, so it binds large fragments too weakly. A star marks what is adsorbed. Each fragment is alone in its cell on a clean face, where a film that grows is crowded and rough. Energies are electronic, with no zero-point energy unless they say so. The slab is Mo72N36, with its lowest 72 atoms held, in a cell of 1.08 nm² by 27.5 Å, with a dipole correction. Its k-mesh is 2×2 shifted for structures and 3×3 shifted for energies, which are extrapolated from a Gaussian smearing of 0.2 eV. Each energy had a search for lower electronic states. rev-vdW-DF2's also tested for a magnet, and the other methods have spin only where it found one. Wavenumbers are with the slab held still, so by the reduced mass the stretch of a bond to one of its atoms is too low, by up to about half where that atom is much the lighter. Reactants and products are each at their lowest found, and apart, from runs that aren't among those timed here. Atoms count as bonded within 1.22 times the sum of their covalent radii plus 0.1 Å, and hollows of different stacking aren't told apart.", "search": "The learned potential PET-MAD began 36 scans and 80 guesses with the bonds half made, and refined the lowest, which it also tried at 24 other places. Another learned potential climbed from 32 copies of the lowest tops. DFT tried 2 of the lowest paths, and a lower one may exist. Moves between sites and conformers are taken to be faster than the step. One calculator jumped between all these structures, which is the likely cause of any warning on its trajectory's energy.", "known_errors": ["Against 15 barriers of small molecules on Ru, Rh, Ir and NiAl, derived from measurements (three are those of functionals that match molecular beams, one of them RPBE), the mean absolute error was 0.41 eV (46% of the mean size) in rev-vdW-DF2, 0.50 (55%) in r²SCAN+rVV10, 0.35 (39%) in optB88-vdW and 0.16 (18%) in RPBE. On average rev-vdW-DF2 put the 7 from the gas 0.56 eV (77%) too low, the 5 splittings on the surface 0.29 eV (31%) too low and the 3 recombinations 0.28 eV (22%) too high. In rev-vdW-DF2, 29 differences between them of over 0.2 eV (0.87 on average) were 58% off, and 86% had the right sign. So rev-vdW-DF2 missed our pass mark (0.2 eV and 25%, with differences under 50% off and 85% right in sign). RPBE met it. Trends between faces are barely tested. No measured case had a halogen, a precursor or a large ligand, or was on Mo or a silicide.", "In all 26 whole reactions that were checked against tabulated enthalpies (of metal halides, carbonyls and RuO₄), all four methods put the way from the gaseous precursor to the film too far uphill, by a mean 1.6 to 1.9 eV a molecule (47% to 57% of the mean size). Their spread doesn't show this error, and how it's shared among the steps is unknown.", "A random 162 steps were searched again on PET-MAD alone, about three times as hard and from another seed. In rev-vdW-DF2 its top was over 0.1 eV lower (about 14% of a typical barrier) in 24, and that much higher in 11. Only 10 of the lower ones were converged saddles that lead to the products, and those were at most 0.5 eV lower.", "As a test of the program alone, VASP made r²SCAN+rVV10 single points on the same structures for 1099 steps of smaller fragments without spin. Its barriers differed from our DFT code's by a mean 0.004 eV (0.6% of their mean size), and by at most 0.03."], "outcome": "The top is a saddle that was converged on DFT's forces, with a negative curvature along its mode. DFT relaxations from its two sides gave the structures before and after it. Those could stop at 0.05 eV/Å, so either may be a shelf and no true minimum.", "top_above_the_reactants_eV": {"rev-vdW-DF2": 0.79, "r²SCAN+rVV10": 0.86, "optB88-vdW": 0.71, "RPBE": 0.57, "range": "0.29 eV, 40% of their mean size (0.15 eV without RPBE)"}, "reaction_energy_eV": {"rev-vdW-DF2": 0.49, "r²SCAN+rVV10": 0.6, "optB88-vdW": 0.49, "RPBE": 0.3, "range": "0.30 eV, 64% of their mean size (0.11 eV without RPBE)", "signs": "agree"}, "rates": {"about": "By transition-state theory, at kT/h over the highest in free energy of the top and the two sides, with no tunnelling, diffusion or count of equivalent paths. Where two fragments meet, a constant is per site, and is to be multiplied by both coverages. The adsorbate's atoms vibrate harmonically on a rigid slab, with imaginary modes and those under 50 cm⁻¹ raised to that, which understates the entropy of what is loosely bound.", "°C": [200, 300, 400], "forward": {"rev-vdW-DF2_zero_point_change_to_the_top_eV": -0.01, "rev-vdW-DF2_prefactor_over_the_top_at_300_°C_per_s": "8.0e+12", "log10_rate_constant_per_s": {"rev-vdW-DF2": [4.6, 6.1, 7.1], "r²SCAN+rVV10": [3.8, 5.4, 6.5], "optB88-vdW": [5.4, 6.7, 7.6], "RPBE": [6.9, 8.0, 8.7], "range": [3.1, 2.6, 2.2], "range_without_RPBE": [1.6, 1.3, 1.1]}}, "backward": {"rev-vdW-DF2_zero_point_change_to_the_top_eV": -0.02, "rev-vdW-DF2_prefactor_over_the_top_at_300_°C_per_s": "1.5e+12", "log10_rate_constant_per_s": {"rev-vdW-DF2": [9.2, 9.7, 10.1], "r²SCAN+rVV10": [9.6, 10.1, 10.4], "optB88-vdW": [10.0, 10.4, 10.7], "RPBE": [9.5, 10.0, 10.3], "range": [0.8, 0.7, 0.6], "range_without_RPBE": [0.8, 0.7, 0.6]}}}, "in_rev-vdW-DF2": {"apart": {"Mo(NH3)P(PF3)*": "Mo to 4 Mo and 1 N; F to 1 Mo (×2); P to 4 Mo", "Mo(NH3)(PF3)*": "Mo to 5 Mo and 1 N; P to 1 Mo", "P*": "P to 4 Mo"}, "along_the_path": {"before": {"eV_against_the_top_on_the_structures_mesh": -0.79, "parting_Mo1–P10_Å": 2.55, "bonded": "Mo to 4 Mo and 1 N; F to 1 Mo (×2); P to 4 Mo"}, "top": {"eV_against_the_top_on_the_structures_mesh": 0.0, "parting_Mo1–P10_Å": 3.13, "bonded": "Mo to 2 Mo and 1 N; F to 1 Mo; P to 4 Mo"}, "after": {"eV_against_the_top_on_the_structures_mesh": -0.33, "parting_Mo1–P10_Å": 3.76, "bonded": "Mo to 4 Mo and 1 N; P to 4 Mo"}}, "at_the_top": {"bonds_to_the_slab_Å": {"Mo1–N(s)": [2.34], "Mo1–Mo(s)": [2.44, 2.5], "F4–Mo(s)": [2.31], "P10–Mo(s)": [2.5, 2.51, 2.52, 2.64]}, "own_bonds_Å": {"Mo1–P3": 2.26, "F2–P3": 1.61, "P3–F4": 1.71, "P3–F5": 1.62, "Mo1–N6": 2.28, "Mo1–P10": 3.13}, "bader_charge_e": -0.74, "bader_charges_e": {"Mo1": 0.57, "F2": -0.81, "P3": 1.8, "F4": -0.81, "F5": -0.8, "N6": -1.06, "P10": -0.78}, "work_function_eV": {"clean": 4.15, "with_it": 3.97}, "d_band_centre_of_the_bonded_atoms_when_clean_eV": -0.32, "largest_move_of_a_slab_atom_Å": 0.18, "wavenumbers_cm-1": "21i 22 67 74 83 91 111 123 161 186 203 220 247 259 271 316 353 358 476 500 548 574 718 741 1184 1590 1596 3329 3424 3445", "structure_Å": "Mo1 0.00 0.00 1.66; F2 -0.80 -3.10 2.97; P3 0.32 -1.97 2.72; F4 1.42 -3.11 2.06; F5 0.99 -2.16 4.17; N6 -0.24 1.55 3.31; H7 -1.21 1.59 3.66; H8 0.00 2.49 2.97; H9 0.37 1.36 4.11; P10 2.78 1.40 1.24; Mo(s) 1.43 -0.03 -0.31; N(s) -0.22 1.57 -0.06; Mo(s) -1.68 -0.14 -0.19; Mo(s) 1.29 -3.03 -0.24; Mo(s) 4.31 2.92 -0.27; Mo(s) 4.33 0.09 -0.24; Mo(s) 1.48 2.95 -0.24"}}, "run_times": ["a search for a fragment's poses with the learned potential PET-MAD (118 atoms): 1,678 s on 16 vCPUs (Intel Xeon).", "a search for a step's saddles with the learned potential PET-MAD (118 atoms): 6,792 s on 16 vCPUs (Intel Xeon).", "rev-vdW-DF2 search for a saddle and its ends in our DFT code, with the learned potential PET-MAD choosing the steps, 2 runs (118 atoms): 1,446 to 4,110 s each on 16 vCPUs (AMD EPYC, Intel Xeon).", "rev-vdW-DF2 relaxation of a slab in our DFT code (108 atoms): 56 s on 16 vCPUs (AMD EPYC).", "rev-vdW-DF2 single point on a slab in our DFT code, with a search for lower electronic states, 3 runs (108 to 118 atoms): 31 to 1,487 s each on 16 vCPUs (AMD EPYC, Intel Xeon).", "r²SCAN+rVV10 single point on a slab in our DFT code, with a search for lower electronic states, 2 runs (108 to 118 atoms): 227 to 252 s each on 16 vCPUs (AMD EPYC).", "optB88-vdW single point on a slab in our DFT code, with a search for lower electronic states, 2 runs (108 to 118 atoms): 81 to 95 s each on 16 vCPUs (AMD EPYC, Intel Xeon).", "RPBE single point on a slab in our DFT code, with a search for lower electronic states, 2 runs (108 to 118 atoms): 64 to 122 s each on 16 vCPUs (AMD EPYC, Intel Xeon).", "searches for saddles and their ends with a learned potential, and not DFT (118 atoms): 27 s on one shared H100.", "rev-vdW-DF2 force constants of an adsorbate by finite differences in our DFT code, 2 runs (118 atoms): 817 to 1,713 s each on 16 vCPUs (Intel Xeon)."]}